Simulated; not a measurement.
{"formula": "MnRuRhSb", "space_group": "F-43m", "property": "optical response and colour of a metal", "method": {"name": "r²SCAN", "program": "dft", "known_error": "In our tests on 21 metals, its reflectance near 633 nm missed the measured one by 4 percentage points in the median, but by 19 to 28 in copper, TiN and AuAl₂, and in an earlier test by 38 in VN."}, "notes": ["The spectrum is that of independent particles, without local fields or spin–orbit coupling. The free electrons' damping isn't calculated, but taken as 0.1 eV. The transitions between bands are smeared by 0.1 eV, and their lifetimes, which would smooth peaks and dips, are left out.", "A reflectance is a flat surface's at normal incidence, and the colour is that of its mirror reflection in daylight. They and ε are means over polarisations. The film is free-standing and has that mean ε, and the sunlight is AM1.5G. The sphere is far smaller than the wavelength, and a value for a range is a mean over photon energy. The dip is the lowest clear local minimum from 390 to 750 nm, and its place is only rough.", "These are the figures of the magnetic order that is given, and can change much with that order. The plasma energy and colour can be far off if the moments are false.", "The lowest plasmon is taken as the first energy at which ε₁ rises through zero with an ε₂ under 2, or under 5 if that zero is sharp. The strongest peak of energy loss can lie far higher. Over 8 eV ε₁ often grazes zero, so the plasmon can be many eV wide, and another zero could have counted. Its energy hasn't been tested against measurement.", "The remaining notes are on the crystal's structure and ground state.", "r²SCAN can give a metal moments that are too large, or that the real one lacks, and can choose the wrong order."], "structure": {"cell": {"a": 6.238}, "sites": [["Mn", "4a", 0, 0, 0], ["Ru", "4c", 0.25, 0.25, 0.25], ["Rh", "4d", 0.75, 0.75, 0.75], ["Sb", "4b", 0.5, 0.5, 0.5]], "relaxed_in": "r²SCAN", "starting_structure": "a calculated one from the Alexandria database"}, "values": {"unscreened_plasma_energy_of_free_electrons_eV": 4.07, "lowest_plasmon_eV": 18.17, "interband_onset_eV": null, "reflectance_percent": {"450 nm": 46, "550 nm": 43, "633 nm": 47, "650 nm": 47}, "permittivity_at_633_nm": {"ε1": 7.2, "ε2": 17}, "dip_in_reflectance": {"wavelength_nm": 410, "reflectance_percent": 43}, "interband_ε2": {"0.5 eV": 15, "0.75 eV": 19, "1 eV": 14, "1.25 eV": 15, "1.5 eV": 16, "2 eV": 16, "3 eV": 14, "5 eV": 11}, "colour_CIELAB": {"L*": 72, "a*": 2, "b*": -1, "C*": 2}, "sunlight_absorbed_by_an_opaque_piece_percent": 52, "daylight_through_a_10_nm_film_percent": 28, "absorption_of_a_small_sphere_in_water_um2_per_um3": {"400 to 700 nm": 11, "700 to 1350 nm": 5.9}, "mean_interband_ε2_from_800_to_2500_nm": 16}, "ground_state": {"method": "r²SCAN", "program": "dft", "energy_above_hull_meV_per_atom": 16, "magnetic_order": "ferromagnetic"}, "notes_on_the_results": {"notes": ["The mean ε₁ first rises through zero at 0.96 eV, but with an ε₂ of 17 that is too damped to count as a plasmon. The lowest zero that is sharp, or has little loss, is the plasmon at 18.17 eV.", "Up to 8 eV, the mean ε₂ of the transitions between bands has a local peak of 18 at 1.8 eV. It is already over 1 at 0.3 eV, the lowest energy that is looked at, so no onset is given. A clear window, in which it stays under 1 just above the plasmon, is looked for only where the plasmon lies under 5 eV.", "The absorption of a small sphere of it in water has no strong, clear peak between 0.5 and 5 eV, but rises to 43 μm² per μm³ by 5 eV. The sphere's plasmon needs ε₁ near −3.5 and a small ε₂."]}, "run_times": {"this_property": ["r²SCAN single point with independent-particle optics (4 atoms, 15×15×15 k-mesh, 71 bands, k·p interpolation between the k-points, spin-polarised): 90 s on 4 vCPUs (AMD EPYC)."]}}